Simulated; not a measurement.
{"title": "A matched pair for the selective deposition of HfO₂: HfI₄, with no inhibitor, on W(110) and on Si₃N₄", "precursor": "HfI₄ [hafnium tetraiodide]", "series": ["Selective deposition: each precursor, with no inhibitor, on two surfaces. The first is bare W(110), and the second is amorphous Si₃N₄ with 4.3 NH₂ and 4.3 NH per nm²"], "method": "Plane-wave PAW DFT, on periodic slabs. Learned potentials quenched any glass and proposed the poses and paths, and r²SCAN+rVV10 refined the lowest, so it gives the structures, bond lengths and charges. The other functionals' energies are single points on those structures, with hybrids only where the slab has a gap. A lower pose or path may exist, and only a few sorts of first reaction were searched.", "known_errors": "Such calculations failed our test of whether they predict a measured selectivity. A kinetic rule, which we fixed beforehand, turned their energies into a call of growth on one surface, on the other, or with no selectivity. It was right for 22 of 50 published cases (44%), where always saying “no selectivity” is right for 25. Of the 25 selective cases it got 6 and had 3 backwards, and it called 9 of the other 25 selective. Where all the functionals agreed it was right for 19 of 38. On 24 further cases it got 11, as does that same guess. This tests the slabs, the energies and that rule together, and says nothing of any one energy's accuracy. The simpler comparisons of rates that are given here weren't tested themselves, and neither they nor the methods' agreement should be read as a forecast of whether or where a film grows. Each surface is one small, ideal patch, which is taken to stay as it is. A rate is that of the most reactive site that was found, however scarce, so a face with few such sites can seem as reactive as one with many. Steps, grain boundaries, dirt, later reactions, the precursor's decomposition in the gas and the growth of nuclei are left out, so a ratio of first steps' rates isn't a film's selectivity. This method's transition states missed our check against measurements: r²SCAN+rVV10 put 18 of 19, mostly of small molecules on silicon and metals, lower against the gas than experiments do, and was off by 0.38 eV on average (76% of their mean size, or 3.7 decades in a rate at 250 °C), and rev-vdW-DF2 by 0.30 eV (59%). A second check judged r²SCAN+rVV10's mean errors by pass marks that we fixed beforehand. Its measurements are mostly of small molecules, and its desorptions mostly of weakly bound ones, near 200 K. The 55 free-energy barriers to desorption from metals were 22% off, mostly too high, which passes, but is no better than guessing one value for all (rev-vdW-DF2 was 30% off, mostly too low, and misses). Without Au and Ag r²SCAN+rVV10's error is 32%, which would miss. The 31 on bare oxides and graphite were 18% off, which passes (rev-vdW-DF2 was 29% off, and misses). The 20 prefactors of desorption were 1.5 decades off, mostly too high, which only just passes, but is no better than guessing one value for all. The 16 free-energy barriers to a first reaction on metals were 26% off, mostly too low, which misses (rev-vdW-DF2 was 26% off, mostly too low, and misses). The 14 free-energy barriers to a layer's decomposition on metals were 51% off, mostly too high, which misses, and is no better than guessing one value for all (rev-vdW-DF2 was 50% off, and misses). The worst was four times too high, in a perfect layer that left its fragments no free site, and 3 more layers gave no value. The 10 chances that a precursor reacts at a collision were 4.2 decades off, too high in 8, which misses, and is no better than guessing one value for all (rev-vdW-DF2 was 4.0 decades off, too high in 8, and misses). About half of those references are our estimates from the dose that saturates a face, whereas the calculation is for its best site. The 12 chances that H₂ or CH₄ reacts at a collision with a metal were 1.6 decades off, too high in 12, which passes (rev-vdW-DF2 was 1.0 decades off, too high in 10, and passes). The 43 full layers' densities were 27% off, which misses. On metals the outcome was right for 42 of 43 molecules that react on heating, and 18 of 27 that leave whole, which misses. Another 5 of its slowest cases hadn't ended. No rate was checked for a precursor of Mo, Ru or Hf, on a native oxide, or for any precursor on a layer. The Si₃N₄ slab isn't in its lowest form. The values here count from the slab as it was prepared, unless they say otherwise.", "definitions": "Energies are electronic ones, in eV, with no zero-point term. A binding energy, a top and a reaction energy count from the surface and the molecule apart, and are negative where they lie lower. A reaction's top is its highest saddle, or what stands in for one, and its products may lie higher still. Its barrier is that top above the whole molecule's bound state, as it's given. No barrier was searched between that state and the gas or a path's start, so the desorption barrier is taken as the binding's size. A reaction's values are those of the site where its path was followed, and its product may lie lower at another. A table of the fastest reaction's rates takes each method's own fastest at each temperature. A star marks what is bound to the surface, and ·H a molecule or ligand that has taken up a hydrogen.", "rates": {"about": "Rates are by transition-state theory, from each named method's energies on r²SCAN+rVV10's structures, with a value for each temperature. The spread is the range of the methods' logarithms. rev-vdW-DF2 and optB88-vdW are close kin, so their agreement shows little. Gases are ideal, with their translation, rigid rotation, symmetry number and spin. Calculated vibrations are r²SCAN+rVV10's harmonic ones, of the whole molecule and of the surface's light atoms that it engages. A small imaginary one counts as real, and any under 50 cm⁻¹ is raised to that. Estimated vibrations come from a rule of ours, which turns a gas's rigid motions into soft vibrations and is fitted to calculated ones, so their prefactors are only typical ones. On 919 calculated states, most of them outside that fit, it misses the free energy's thermal part by 12% on average (about 13-fold in a rate at 280 °C), and by far more with bulky ligands, so it's shifted to match a like calculated state where there is one. Every site is taken to cover 0.2 nm², to match the calculated one, to ignore its neighbours and to trap each molecule that strikes it while it's empty. Desorption follows from that by detailed balance. “At once” marks a constant over kT/h, about 10¹³ s⁻¹, where this theory fails and no spread is given. A reaction's rate is how fast an unreacted site is converted for good, if that were its only reaction. A product can fall back until its by-product leaves, or until a further step uses it up, which is assumed to take a second. Only the time that a site spends unreacted is counted, so a rate can exceed that step's. The rate includes the wait for a molecule, so it can't exceed the collisions, and methods that all reach that limit may still differ on the barrier. Tunnelling, other conformers and a weakly bound molecule's free gliding are left out, so the spread isn't the whole error. These are single steps on an ideal face, and not rates of growth.", "celsius": [150, 250, 350], "pressures_Pa": {"precursor": 10}}, "surfaces": {"W(110)": {"is": "bare W(110)", "work_function_eV": {"r²SCAN+rVV10": 4.99}}, "Si₃N₄": {"is": "amorphous Si₃N₄ with 4.3 NH₂ and 4.3 NH per nm²", "note": "This is one patch of 1.2 nm² of one glass, whose sites differ from each other and from other patches'. Its top has tetrahedra that share an edge, which may be unusually reactive.", "slab's_band_edges_from_the_vacuum_eV": {"r²SCAN+rVV10": {"highest_filled": -4.53, "lowest_empty": -0.76}, "HSE06-D3(BJ)": {"highest_filled": -5.15, "lowest_empty": -0.75}}}}, "precursor_on_the_clean_surfaces": {"W(110)": {"cell": "1.13 nm², 64 atoms before the gas, 3×3 k-points and 510 eV", "whole_molecule": {"held_by": "4 bonds between its Hf and the face's W and 8 bonds between its I and the face's W", "shortest_distances_Å": {"its Hf to the face's W": 2.75, "its I to the face's W": 2.88}, "its_most_stretched_bond": "Hf–I, by 20%", "bader_charge_of_the_bound_molecule_e": -0.61, "binding_energy_eV": {"r²SCAN+rVV10": -5.53, "rev-vdW-DF2": -4.93, "optB88-vdW": -4.64, "spread": "0.89 eV (16%)"}, "vibrations": "calculated", "desorption": {"log10_prefactor_per_second_at_250_C": 18.0, "log10_rate_constant_per_second": {"r²SCAN+rVV10": [-46.6, -34.3, -25.9], "rev-vdW-DF2": [-39.4, -28.4, -21.0], "optB88-vdW": [-36.0, -25.7, -18.7], "spread": [10.6, 8.6, 7.2]}}}, "fastest_reaction_by_r²SCAN+rVV10_at_250_C": {"equation": "HfI₄ → HfI₃* + I*", "doubts": ["Some of these results are doubtful; see the notes after them."], "sort": "scission of its Hf–I bond", "lengths_at_its_top_Å": {"Hf–I, parting": 4.06}, "bader_charge_of_the_gas's_atoms_at_its_end_e": -0.66, "barrier_eV": {"r²SCAN+rVV10": 0.34, "rev-vdW-DF2": 0.22, "optB88-vdW": 0.17, "spread": "0.17 eV (50%)"}, "top_eV": {"r²SCAN+rVV10": -5.19, "rev-vdW-DF2": -4.7, "optB88-vdW": -4.47, "spread": "0.72 eV (14%)"}, "reaction_energy_eV": {"r²SCAN+rVV10": -5.5, "rev-vdW-DF2": -4.94, "optB88-vdW": -4.68, "spread": "0.82 eV (15%)"}, "vibrations": "calculated", "log10_prefactor_per_second_at_250_C": 12.3, "notes_on_the_results": {"doubts": ["By r²SCAN+rVV10 at 250 °C its product mostly falls back, so its rate rests on the assumed further step, and would be higher if that is quicker, as when its parts move apart on the metal or one of them desorbs."]}}, "log10_rate_of_the_fastest_reaction_per_site_per_second": {"r²SCAN+rVV10": [-0.4, -0.3, -0.3], "rev-vdW-DF2": [0.2, 0.1, 0.1], "optB88-vdW": [0.4, 0.3, 0.3], "spread": [0.8, 0.6, 0.6]}}, "Si₃N₄": {"cell": "1.16 nm², 105 atoms before the gas, 1×1 k-points and 510 eV", "doubts": ["Some of these results are doubtful; see the notes after them."], "whole_molecule": {"held_by": "1 bond between its Hf and the face's N and 3 hydrogen bonds between its I and the face's H", "shortest_distances_Å": {"its Hf to the face's N": 1.97, "its I to the face's H": 2.56}, "its_most_stretched_bond": "Hf–I, by 9%", "bader_charge_of_the_bound_molecule_e": -0.25, "binding_energy_eV": {"r²SCAN+rVV10": -2.29, "rev-vdW-DF2": -2.05, "optB88-vdW": -2.28, "HSE06-D3(BJ)": -2.91, "ωB97M-V": -2.55, "spread": "0.86 eV (38%)"}, "vibrations": "calculated", "desorption": {"log10_prefactor_per_second_at_250_C": 18.4, "log10_rate_constant_per_second": {"rev-vdW-DF2": [-4.4, 0.0, 2.9], "optB88-vdW": [-7.1, -2.2, 1.1], "HSE06-D3(BJ)": [-14.6, -8.3, -4.0], "ωB97M-V": [-10.3, -4.8, -1.1]}}}, "fastest_reaction_by_r²SCAN+rVV10_at_250_C": {"equation": "N–H* + HfI₄ → N–HfI₃* + HI", "sort": "exchange of its I with the face's N–H", "lengths_at_its_top_Å": {"N–H, parting": 1.02, "Hf–I, parting": 3.71, "Hf–N, forming": 2.33}, "barrier_eV": {"r²SCAN+rVV10": 0.95, "rev-vdW-DF2": 0.94, "optB88-vdW": 0.95, "HSE06-D3(BJ)": 1.09, "ωB97M-V": 1.02, "spread": "0.15 eV (16%)"}, "top_eV": {"r²SCAN+rVV10": -1.35, "rev-vdW-DF2": -1.11, "optB88-vdW": -1.32, "HSE06-D3(BJ)": -1.82, "ωB97M-V": -1.53, "spread": "0.71 eV (53%)"}, "reaction_energy_with_the_by_product_in_the_gas_eV": {"r²SCAN+rVV10": -1.03, "rev-vdW-DF2": -0.84, "optB88-vdW": -0.98, "HSE06-D3(BJ)": -1.37, "ωB97M-V": -1.33, "spread": "0.53 eV (51%)"}, "desorption_barrier_of_the_by_product_eV": {"r²SCAN+rVV10": 1.01, "rev-vdW-DF2": 0.91, "optB88-vdW": 0.98, "HSE06-D3(BJ)": 1.17, "ωB97M-V": 0.97, "spread": "0.26 eV (26%)"}, "vibrations": "calculated", "log10_prefactor_per_second_at_250_C": 11.8, "notes_on_the_results": {"doubts": ["Bonds other than its own changed too, and the energies include that.", "At its path's end the HI has given its proton to another atom, so its desorption energy includes its forming again."]}}, "log10_rate_of_the_fastest_reaction_per_site_per_second": {"r²SCAN+rVV10": [0.8, 2.8, 3.8], "rev-vdW-DF2": [0.8, 2.8, 3.7], "optB88-vdW": [0.7, 2.8, 3.7], "HSE06-D3(BJ)": [-1.1, 1.4, 3.0], "ωB97M-V": [-0.1, 2.1, 3.5], "spread": [1.9, 1.4, 0.8]}, "other_reactions": [{"equation": "HfI₄ → HfI₃* + I*", "doubts": ["Some of these results are doubtful; see the notes after them."], "r²SCAN+rVV10": {"top_eV": -0.5, "reaction_energy_eV": -2.17}, "notes_on_the_results": {"doubts": ["Its saddle is very loose, or another motion's."]}}], "notes_on_the_results": {"doubts": ["One of the face's protons moved to, or well towards, another atom under the bound molecule. The binding includes that, and no barrier to it was searched for."]}}}, "comparison": {"about": "These are calculated steps on ideal slabs, and no forecast of whether or where a film grows, even where the methods agree. A rule that we built on such steps called 22 of 50 published cases of selective deposition rightly (44%), where always saying “no selectivity” gets 25. What follows comes from the same states as the rates above. The precursor's uptake is how often an empty site gains it for at least a second. Where the bound molecule stays that long, every collision is assumed to count, less any that a calculated saddle before that state turns back. Otherwise it's the collisions times the chance of its likeliest reaction that leaves its central atom there. It has a range where a product can fall back or carry that atom off, or where the whole molecule, if it ignored its neighbours, would fill most sites but leaves within a second, as the further step that uses that state up takes a second or no time. Where r²SCAN+rVV10 has a by-product leave within that second, its calculated exit is the further step, and gives no range.", "log10_of_the_precursor's_uptake_on_W(110)_over_that_on_Si₃N₄": {"r²SCAN+rVV10": [0.0, 0.0, 0.0], "rev-vdW-DF2": [0.0, 0.0, 0.0], "optB88-vdW": [0.0, 0.0, 0.0], "spread": [0.0, 0.0, 0.0]}, "at_250_C": "By r²SCAN+rVV10, on W(110) the precursor binds by 5.5 eV and stays, and is assumed to be taken up at every collision, which is an upper limit, as any barrier on its way in is left out. On Si₃N₄ the precursor binds by 2.3 eV and stays, and is assumed to be taken up at every collision, which is an upper limit, as any barrier on its way in is left out. Its calculated uptake is within tenfold on the two by all 3 methods. It's over 1 s⁻¹ on both by all 3 methods."}, "run_times": {"about": "Measured hours of all the calculations that this pair draws on, most of which other records share. A card is a GPU.", "programs": ["dft", "dft", "PET-MAD-S 1.6.0", "simple-dftd3 1.7"], "r²SCAN+rVV10": {"core_hours": 111.6}, "rev-vdW-DF2": {"core_hours": 10.93}, "optB88-vdW": {"core_hours": 10.41}, "HSE06-D3(BJ)": {"core_hours": 0.04, "card_hours": 0.05}, "ωB97M-V": {"core_hours": 0.11, "card_hours": 0.1}, "searches, and other runs": {"core_hours": 48.64, "card_hours": 0.04}}}